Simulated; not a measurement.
{"material": "amorphous Cr₅₀Al₂₅C₂₅", "nominal_atomic_percent": {"Al": 25.0, "C": 25.0, "Cr": 50.0}, "how_its_cells_were_made": "The learned potential PET-MAD-S 1.6 cooled 6 melts of about 96 atoms (starting temperature 2600 to 2800 K) at 70 to 78 K/ps, with its pressure corrected to DFT's, to 45% of their starting temperature, and then to 300 K in a few ps. VASP, in r²SCAN at one k-point, without spin, then relaxed each glass's atoms and volume at 0 K. So fast a quench leaves more disorder than a real glass has, and the composition may really crystallise or unmix.", "cells": 6, "density": {"method": "The volume that VASP's r²SCAN gave after the learned potential's quench.", "known_error": "Against 31 measured amorphous metals it was 3% high on average, and its root-mean-square error in a change was 9%.", "g_per_cm3": 5.39}, "resistivity": {"method": "Calculated by the Kubo–Greenwood formula, in r²SCAN without spin, by our plane-wave PAW DFT code, at 500 eV on a shifted 3×3×3 mesh. The formula's delta function is broadened to a half-width of 0.1 eV at 1/e of its height. The cells' conductivities are averaged over the axes and then over the cells. The structure is VASP's relaxed one, with no thermal motion, so the temperature enters only by the Fermi function. Spin–orbit coupling, localisation beyond the cell, and a real sample's impurities, voids and surfaces are left out.", "known_error": "It narrowly missed our bar on 93 measured amorphous metals with under 40% of Mn, Fe and Co. It was about 10% low on average, and the root-mean-square error of the logarithm was 26% (32% among films), against 53% for one constant. By a split made afterwards, the 71 that are based on transition metals give 21% against 28%, with 83% of clearly different pairs in the right order, where our bar is 85%. All ten that measure over 300 µΩ cm came out at 0.4 to 0.7 of that. Only one of the 93 held nitrogen, and none was a boride or phosphide of an early transition metal.", "numerical_tests": "In tests on other cells, a 4×4×4 mesh moved seven resistivities by −2 to +7%. In PBEsol, 200 atoms moved three glasses' by about 1%, and raised a better conductor's by 19%. Our own sum on VASP's matrix elements agreed within 3% in three cells, in r²SCAN and PBEsol.", "cautions": ["Some of these results are doubtful; see the notes after them."], "at_300_k_microohm_cm": 222.0, "its_standard_error_over_the_cells": 8.0, "by_cell_microohm_cm": {"1": 220.0, "2": 225.0, "3": 216.0, "4": 217.0, "5": 258.0, "6": 202.0}, "at_other_broadenings_microohm_cm": {"0.05 eV": 233.0, "0.2 eV": 207.0, "0.4 eV": 189.0}, "notes_on_the_results": {"cautions": ["In cells 1, 2, 5 and 6, the program found no broadening at which the conductivity is level at 300 K.", "The ten checked alloys that were calculated at over 200 µΩ cm came out at 0.5 to 1.4 of their measured values, and mostly too low."]}}, "thermal_conductivity": {"method": "The electrons' part is from the same Kubo–Greenwood sums, in r²SCAN without spin, by our plane-wave PAW DFT code. The vibrations' part is by the harmonic theory of Allen and Feldman, in r²SCAN without spin, by our plane-wave PAW DFT code. That relaxed the atoms of cells 1 and 2 again, and found the force constants by perturbation theory, at 500 eV and Γ with the levels smeared by 0.2 eV. They were interpolated to 4×4×4 wavevectors, and the theory's delta function was given a standard deviation of 0.97 to 0.99 meV. The structure is frozen at every temperature. Anharmonicity and the long free paths of sound waves are left out.", "known_error": "It failed our check on 17 totals from laboratories, with a root-mean-square error of the logarithm of 44%, against 42% for a guess from one resistivity for all. Without one paper's three Fe–Sn films, whose values are indirect, those are 27 and 39%. By a split made afterwards, the seven non-magnetic ones, all bulk glasses of Zr or Pd, give 9 and 15%, but are too few to judge by. The electrons' part has the resistivity's error. In five non-magnetic glasses the vibrations' part was 0.4 to 0.8 of what the measured total leaves after the Wiedemann–Franz law. Only room temperature was compared.", "total_at_300_k_w_per_m_k": 4.31, "electrons_part_at_300_k_w_per_m_k": 3.39, "their_lorenz_number_v2_per_k2": 2.51e-08, "vibrations_part_at_300_k_w_per_m_k": 0.92, "total_by_temperature_w_per_m_k": {"100 K": 1.64, "150 K": 2.39, "200 K": 3.06, "250 K": 3.69, "300 K": 4.31, "400 K": 5.52, "500 K": 6.73, "600 K": 7.95}}, "thermopower": {"method": "The same Kubo–Greenwood sums, in r²SCAN without spin, by our plane-wave PAW DFT code.", "known_error": "It isn't converged in the mesh or the broadening, and halving or doubling that flipped its sign in about a third of 270 alloys. In three papers' nine glasses, eight of them based on Ca or Ga, its sign was right, and its root-mean-square error was 4 µV/K, against 6 for guessing zero. It didn't follow their changes with composition.", "at_300_k_microvolt_per_k": -0.2, "its_standard_error_over_the_cells": 2.0, "at_other_broadenings_microvolt_per_k": {"0.05 eV": -1.0, "0.2 eV": -0.4}}, "density_of_states": {"method": "Our sums over the same levels, in r²SCAN without spin, by our plane-wave PAW DFT code, each broadened by exp(−x²/s²) with s = 0.15 eV, and counting both spins.", "known_error": "It wasn't checked against measurements. A measured Sommerfeld coefficient is larger than the bare one, by the electrons' coupling to vibrations and spins.", "at_the_fermi_level_per_ev_and_atom": 0.64, "bare_sommerfeld_coefficient_mj_per_k2_and_mole_of_atoms": 1.5, "by_depth_below_the_fermi_level_per_ev_and_atom": {"0.5 eV": 0.67, "1 eV": 0.7, "1.5 eV": 0.78, "2 eV": 0.83, "2.5 eV": 0.75, "3 eV": 0.55, "3.5 eV": 0.43, "4 eV": 0.47, "4.5 eV": 0.56, "5 eV": 0.53, "5.5 eV": 0.43, "6 eV": 0.37, "6.5 eV": 0.33, "7 eV": 0.26, "7.5 eV": 0.18, "8 eV": 0.13}}, "thermodynamics": {"method": "Our harmonic sums over the modes of cells 1 and 2, in r²SCAN without spin, by our plane-wave PAW DFT code, at constant volume and with no part for electrons or spins.", "known_error": "They weren't checked against measurements. They leave out anharmonicity, expansion, the glass transition and the configurational entropy.", "heat_capacity_j_per_g_k": {"100 K": 0.229, "150 K": 0.361, "200 K": 0.451, "250 K": 0.513, "300 K": 0.556, "400 K": 0.608, "500 K": 0.637, "600 K": 0.654}, "vibrational_entropy_at_300_k_j_per_k_and_mole_of_atoms": 20.1, "zero_point_energy_mev_per_atom": 61.6}, "run_times": ["r²SCAN ground state and Kubo–Greenwood sums in our DFT code, 6 runs (96 atoms): 105 to 166 s each on 16 vCPUs (AMD EPYC).", "r²SCAN relaxation, perturbation theory and Allen–Feldman sums in our DFT code, 2 runs (96 atoms): 243 to 341 s each on 16 vCPUs (AMD EPYC)."]}